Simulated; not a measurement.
{"material": "LaZn₄ on AlGaSb₂(001)", "family": "metallic compounds on III–V and II–VI semiconductors", "design": {"semiconductor": "AlGaSb2", "face": "(001)", "contact": "LaZn4"}, "name": "LaZn₄ on AlGaSb₂(001)", "semiconductor": "AlGaSb2", "semiconductor_face": "(001)", "contact": "LaZn4", "contact_structure": "relaxed from COD 2018489", "contact_space_group": "Cmcm", "spin": "none, so any magnetic order is left out", "terminating_element": null, "segregated_element": null, "method": "Periodic cells of alternating semiconductor and contact, each with two interfaces and its own orientation of the contact, which takes the strain. The learned potential PET-MAD chose each cell's endings and arrangement. Our DFT code then relaxed all but the semiconductor's middle in r²SCAN (with that build's own PAW datasets, at 480 eV). That build's own runs of the bulk crystals set its energies and levels against tables of the crystals' lattices, energies of formation and HSE06 band edges. Those tables and the comparison with measurements were made beforehand, with older builds of our DFT code. A barrier joins r²SCAN's Fermi level to the bulk's HSE06 band edges through the electrostatic potential in that middle, with spin–orbit coupling in the valence edge. It and the interface energy are means of the cell's two interfaces. The interface energy is against the bulk semiconductor and the strained contact, whose strain energy is the learned potential's, at the chemical potentials given, which are in the middle of any range that is left free, and against the pure element for any added atoms. That with no reservoir has each cell at the potentials that favour it least, of those that the two crystals allow with the difference between the two mixed elements held as given. A relaxation has settled once its forces are under 0.12 eV/Å and the next step promises under 0.03 eV, or once they are under 0.35 eV/Å and two steps have gained under 0.03 eV.", "check_against_measurements": {"summary": "This method failed its comparison with measurements on such contacts. Against 47 published barriers of cleanly laid contacts on III–V crystals, nearly all pure metals and two on an antimony-covered face, it was 0.30 eV off (root mean square), and 0.19 eV too low on average. The difference between two contacts on one crystal was 0.22 eV off, which is worse than the 0.17 eV of predicting none, though the difference between two semiconductors under one metal did beat that. These compounds, the ordered alloys and interface energies are unchecked. So these values are this method's, and aren't known to be a real contact's.", "properties": {}}, "notes": ["every interface is clean and at 0 K; the search lets the outer 3 to 4 Å of each crystal mix, which for a reactive metal can take up most or all of the contact, as that may be only 11 Å thick", "the search is short and can miss the lowest arrangement, and the barriers have no image lowering or band bending", "the k-mesh is shifted to leave out the zone's centre, so states at a band's very edge aren't sampled; a negative barrier means that the Fermi level lies in the band, and its size is rough", "VASP supplied the band edges' small steps from the k-mesh to the true extrema, and the spin–orbit shift", "the two mixed elements' chemical potentials differ as the energies of formation of AlSb and GaSb do, or as nearly as the contact allows", "AlGaSb₂ is an ordered crystal, which stands for the alloy with equal parts", "a parent compound's calculated gap is 0.2 to 0.4 eV too narrow, so this crystal's is probably narrower than the real alloy's"], "caution": "Some of these results are doubtful; see the notes after them.", "electron_barrier_eV": 0.17, "hole_barrier_eV": 0.68, "hse06_band_gap_eV": 0.85, "interface_energy_J_per_m2": -0.58, "interface_energy_with_no_reservoir_J_per_m2": 0.21, "values_are": "means over the cells", "cells_without_a_result": 0, "barrier_standard_error_eV": 0.2, "barrier_standard_error_is": "from the difference between a cell's two interfaces", "chemical_potentials_against_the_elements_eV": {"Al": -0.3, "Ga": -0.23, "Sb": -0.23, "La": -0.94, "Zn": -0.23}, "cells": [{"contact_face": "(010)", "contact_strains_percent": [2.2, -1.9], "area_angstrom2": 38.0, "formula": "Al8Ga8La10Sb18Zn25", "electron_barrier_eV": 0.35, "hole_barrier_eV": 0.49, "interface_energy_J_per_m2": -0.68, "rough_electron_barriers_at_the_semiconductors_upper_and_lower_faces_from_the_field_in_its_middle_eV": [0.73, -0.02], "k_mesh": [4, 4, 1], "largest_force_eV_per_angstrom": 0.062, "relaxation_settled": true, "thickest_mixed_layer_angstrom": 2.5, "contact_atoms": 35, "contact_atoms_over_3.6_angstrom_from_the_semiconductors": 24, "structure_from_the_learned_potential": {"lattice_angstrom": [[4.358, 4.358, 0.0], [-4.358, 4.358, 0.0], [-0.006, 4.361, 43.627]], "species": ["Zn", "Zn", "Zn", "Zn", "Zn", "Zn", "La", "La", "Sb", "Sb", "Zn", "Al", "Al", "La", "Sb", "Sb", "Ga", "Ga", "Sb", "Sb", "Al", "Al", "Sb", "Sb", "Ga", "Ga", "Sb", "Sb", "Al", "Al", "Sb", "Sb", "Ga", "Ga", "Sb", "Sb", "Al", "Al", "Sb", "Sb", "La", "Ga", "Ga", "Sb", "Sb", "La", "La", "Zn", "Zn", "Zn", "Zn", "Zn", "Zn", "Zn", "Zn", "La", "La", "Zn", "Zn", "Zn", "Zn", "Zn", "Zn", "Zn", "Zn", "La", "La", "Zn", "Zn"], "cartesian_positions_angstrom": [[2.131, 4.398, -16.916], [-0.041, 2.214, -16.914], [-2.154, 4.304, -16.903], [0.052, 6.5, -16.9], [4.342, 4.358, -15.722], [-0.01, 4.357, -15.63], [2.14, 2.18, -14.39], [-2.137, 2.169, -14.344], [-0.002, 8.505, -13.009], [-0.01, 4.577, -12.951], [0.029, 2.171, -11.889], [-2.318, 3.102, -11.02], [-2.014, 5.602, -11.012], [2.185, 4.358, -10.514], [0.006, 6.539, -9.324], [-0.0, 2.186, -9.188], [0.024, -0.03, -7.683], [-0.023, 4.4, -7.682], [2.179, 4.358, -6.152], [-2.179, 4.358, -6.152], [2.179, 2.179, -4.608], [2.179, 6.537, -4.608], [0.0, 6.537, -3.064], [0.0, 2.179, -3.064], [0.0, 0.0, -1.532], [0.0, 4.358, -1.532], [2.179, 4.358, 0.0], [-2.179, 4.358, 0.0], [2.179, 2.179, 1.544], [2.179, 6.537, 1.544], [0.0, 6.537, 3.088], [0.0, 2.179, 3.088], [0.0, 0.0, 4.62], [0.0, 4.358, 4.62], [2.179, 4.358, 6.152], [-2.179, 4.358, 6.152], [2.178, 2.211, 7.69], [2.178, 6.504, 7.688], [-0.001, 2.169, 9.283], [-0.002, 6.522, 9.284], [-2.184, 4.342, 10.521], [3.431, 4.342, 10.993], [0.919, 4.337, 11.015], [-2.185, 6.524, 12.953], [-2.184, 2.18, 13.002], [-0.012, 8.71, 14.161], [0.008, 4.352, 14.194], [-2.179, 6.51, 15.57], [2.179, 6.534, 15.636], [2.218, 4.318, 16.815], [-0.025, 6.6, 16.825], [0.026, 2.132, 16.826], [-2.251, 4.368, 16.835], [-0.012, 4.367, 17.99], [-0.021, 8.725, 18.171], [2.174, 6.536, 19.237], [-2.184, 6.538, 19.31], [-0.007, 4.356, 20.429], [-0.005, 8.713, 20.598], [2.122, 4.405, 21.759], [-2.132, 4.314, 21.76], [-0.054, 2.228, 21.76], [0.037, 6.482, 21.764], [-2.19, 6.54, 22.94], [2.173, 6.54, 23.085], [-0.006, 8.717, 24.201], [-0.004, 4.36, 24.292], [-2.184, 6.537, 25.37], [2.182, 6.531, 25.518]]}, "structure_relaxed_in_r2scan": {"lattice_angstrom": [[4.358, 4.358, 0.0], [-4.358, 4.358, 0.0], [-0.016, 4.361, 43.585]], "species": ["Zn", "Zn", "Zn", "Zn", "Zn", "Zn", "La", "La", "Sb", "Sb", "Zn", "Al", "Al", "La", "Sb", "Sb", "Ga", "Ga", "Sb", "Sb", "Al", "Al", "Sb", "Sb", "Ga", "Ga", "Sb", "Sb", "Al", "Al", "Sb", "Sb", "Ga", "Ga", "Sb", "Sb", "Al", "Al", "Sb", "Sb", "La", "Ga", "Ga", "Sb", "Sb", "La", "La", "Zn", "Zn", "Zn", "Zn", "Zn", "Zn", "Zn", "Zn", "La", "La", "Zn", "Zn", "Zn", "Zn", "Zn", "Zn", "Zn", "Zn", "La", "La", "Zn", "Zn"], "cartesian_positions_angstrom": [[2.129, 4.418, -16.883], [-0.053, 2.224, -16.88], [-2.131, 4.295, -16.884], [0.07, 6.486, -16.874], [4.351, 4.35, -15.722], [-0.001, 4.357, -15.611], [2.127, 2.18, -14.424], [-2.12, 2.163, -14.352], [-0.001, 8.514, -13.002], [-0.003, 4.564, -12.937], [0.037, 2.168, -11.862], [-2.373, 3.104, -11.071], [-1.961, 5.6, -11.067], [2.186, 4.357, -10.51], [0.004, 6.539, -9.308], [-0.012, 2.189, -9.18], [0.035, -0.022, -7.675], [-0.033, 4.393, -7.67], [2.179, 4.358, -6.152], [-2.179, 4.358, -6.152], [2.179, 2.179, -4.608], [2.179, 6.537, -4.608], [0.0, 6.537, -3.064], [0.0, 2.179, -3.064], [0.0, 0.0, -1.532], [0.0, 4.358, -1.532], [2.179, 4.358, 0.0], [-2.179, 4.358, 0.0], [2.179, 2.179, 1.544], [2.179, 6.537, 1.544], [0.0, 6.537, 3.088], [0.0, 2.179, 3.088], [0.0, 0.0, 4.62], [0.0, 4.358, 4.62], [2.179, 4.358, 6.152], [-2.179, 4.358, 6.152], [2.181, 2.21, 7.691], [2.182, 6.504, 7.692], [0.006, 2.176, 9.284], [-0.001, 6.524, 9.282], [-2.173, 4.338, 10.552], [3.432, 4.344, 10.963], [0.924, 4.347, 11.019], [-2.187, 6.54, 12.92], [-2.181, 2.165, 13.02], [-0.011, 8.71, 14.181], [0.0, 4.355, 14.267], [-2.186, 6.533, 15.531], [2.168, 6.545, 15.672], [2.264, 4.301, 16.806], [-0.068, 6.611, 16.806], [0.05, 2.097, 16.81], [-2.254, 4.417, 16.805], [0.002, 4.352, 17.904], [0.007, 8.713, 18.152], [2.172, 6.53, 19.104], [-2.178, 6.542, 19.27], [0.005, 4.355, 20.441], [0.006, 8.712, 20.678], [2.109, 4.427, 21.727], [-2.1, 4.295, 21.726], [-0.079, 2.249, 21.72], [0.056, 6.46, 21.729], [-2.194, 6.536, 22.804], [2.17, 6.543, 22.999], [-0.012, 8.713, 24.197], [-0.0, 4.361, 24.358], [-2.185, 6.536, 25.344], [2.171, 6.539, 25.534]]}}, {"contact_face": "(110)", "contact_strains_percent": [2.8, 2.2], "area_angstrom2": 38.0, "formula": "Al8Ga8La8Sb16Zn17", "electron_barrier_eV": -0.02, "hole_barrier_eV": 0.86, "interface_energy_J_per_m2": -0.47, "rough_electron_barriers_at_the_semiconductors_upper_and_lower_faces_from_the_field_in_its_middle_eV": [-0.13, 0.09], "k_mesh": [4, 4, 1], "largest_force_eV_per_angstrom": 0.106, "relaxation_settled": true, "thickest_mixed_layer_angstrom": 2.4, "contact_atoms": 25, "contact_atoms_over_3.6_angstrom_from_the_semiconductors": 11, "structure_from_the_learned_potential": {"lattice_angstrom": [[4.358, 4.358, 0.0], [-4.358, 4.358, 0.0], [-0.383, 2.013, 37.592]], "species": ["La", "Zn", "Zn", "Zn", "Zn", "Zn", "Zn", "La", "Sb", "Sb", "La", "Al", "Al", "Sb", "Sb", "Ga", "Ga", "Sb", "Sb", "Al", "Al", "Sb", "Sb", "Ga", "Ga", "Sb", "Sb", "Al", "Al", "Sb", "Sb", "Ga", "Ga", "Sb", "Sb", "Al", "Al", "Sb", "Sb", "La", "La", "Ga", "Ga", "Zn", "La", "Zn", "Zn", "La", "Zn", "Zn", "Zn", "Zn", "Zn", "Zn", "La", "Zn", "Zn"], "cartesian_positions_angstrom": [[-1.99, 6.593, -16.94], [-1.051, 1.218, -16.842], [-3.006, 3.165, -16.846], [-0.503, 3.717, -16.466], [-0.178, 8.404, -15.072], [-2.088, 4.252, -14.626], [0.082, 2.123, -14.626], [1.208, 5.374, -14.211], [-1.665, 6.795, -13.44], [-1.063, 3.189, -12.376], [-3.959, 4.519, -11.816], [1.734, 3.239, -10.96], [2.012, 5.912, -10.572], [-0.29, 6.594, -9.378], [-0.082, 2.124, -9.143], [0.038, -0.086, -7.659], [-0.033, 4.422, -7.714], [2.179, 4.358, -6.152], [-2.179, 4.358, -6.152], [2.179, 2.179, -4.608], [2.179, 6.537, -4.608], [0.0, 6.537, -3.064], [0.0, 2.179, -3.064], [0.0, 0.0, -1.532], [0.0, 4.358, -1.532], [2.179, 4.358, 0.0], [-2.179, 4.358, 0.0], [2.179, 2.179, 1.544], [2.179, 6.537, 1.544], [0.0, 6.537, 3.088], [0.0, 2.179, 3.088], [0.0, 0.0, 4.62], [0.0, 4.358, 4.62], [2.179, 4.358, 6.152], [-2.179, 4.358, 6.152], [2.191, 2.187, 7.674], [2.143, 6.532, 7.652], [-0.062, 2.093, 9.266], [0.046, 6.585, 9.37], [-2.099, 4.422, 10.295], [2.061, 4.256, 10.419], [-0.606, 1.744, 12.279], [-2.434, 6.233, 12.875], [-0.356, 4.201, 12.968], [0.576, 7.21, 13.066], [2.112, 4.386, 13.574], [-1.748, 4.912, 14.96], [-0.323, 1.935, 15.502], [0.745, 5.156, 15.579], [2.903, 3.04, 15.596], [-3.306, 3.312, 16.147], [1.415, 3.673, 17.541], [1.895, 6.146, 17.966], [3.896, 4.159, 17.988], [-1.463, 5.152, 18.091], [-0.081, 2.188, 18.877], [0.594, 7.197, 19.86]]}, "structure_relaxed_in_r2scan": {"lattice_angstrom": [[4.358, 4.358, 0.0], [-4.358, 4.358, 0.0], [-0.44, 1.972, 37.629]], "species": ["La", "Zn", "Zn", "Zn", "Zn", "Zn", "Zn", "La", "Sb", "Sb", "La", "Al", "Al", "Sb", "Sb", "Ga", "Ga", "Sb", "Sb", "Al", "Al", "Sb", "Sb", "Ga", "Ga", "Sb", "Sb", "Al", "Al", "Sb", "Sb", "Ga", "Ga", "Sb", "Sb", "Al", "Al", "Sb", "Sb", "La", "La", "Ga", "Ga", "Zn", "La", "Zn", "Zn", "La", "Zn", "Zn", "Zn", "Zn", "Zn", "Zn", "La", "Zn", "Zn"], "cartesian_positions_angstrom": [[-1.921, 6.671, -17.021], [-1.017, 1.216, -16.836], [-3.025, 3.192, -16.826], [-0.541, 3.692, -16.462], [-0.17, 8.41, -15.019], [-2.104, 4.273, -14.602], [0.073, 2.12, -14.601], [1.251, 5.43, -14.305], [-1.694, 6.813, -13.461], [-1.109, 3.141, -12.333], [-3.969, 4.54, -11.792], [1.696, 3.249, -10.968], [2.015, 5.89, -10.515], [-0.304, 6.588, -9.356], [-0.062, 2.126, -9.113], [0.041, -0.089, -7.654], [-0.036, 4.425, -7.705], [2.179, 4.358, -6.152], [-2.179, 4.358, -6.152], [2.179, 2.179, -4.608], [2.179, 6.537, -4.608], [0.0, 6.537, -3.064], [0.0, 2.179, -3.064], [0.0, 0.0, -1.532], [0.0, 4.358, -1.532], [2.179, 4.358, 0.0], [-2.179, 4.358, 0.0], [2.179, 2.179, 1.544], [2.179, 6.537, 1.544], [0.0, 6.537, 3.088], [0.0, 2.179, 3.088], [0.0, 0.0, 4.62], [0.0, 4.358, 4.62], [2.179, 4.358, 6.152], [-2.179, 4.358, 6.152], [2.202, 2.178, 7.687], [2.138, 6.536, 7.652], [-0.082, 2.089, 9.282], [0.064, 6.6, 9.361], [-2.073, 4.453, 10.456], [2.021, 4.229, 10.448], [-0.666, 1.816, 12.22], [-2.499, 6.379, 12.854], [-0.191, 4.147, 13.019], [0.609, 7.214, 12.994], [2.217, 4.457, 13.59], [-1.74, 4.916, 14.81], [-0.302, 1.948, 15.552], [0.737, 5.193, 15.546], [2.936, 3.03, 15.586], [-3.304, 3.32, 16.035], [1.418, 3.703, 17.506], [1.786, 6.158, 17.938], [3.898, 4.062, 17.957], [-1.585, 5.019, 18.07], [-0.123, 2.138, 18.892], [0.548, 7.176, 19.952]]}}], "notes_on_the_results": {"notes": ["in cell 1 the two interfaces together are rich in the semiconductor's anions, as the search could choose among a face's endings and add atoms; a real contact with fewer to draw on could have another barrier", "at electron barriers under 0.15 eV the Fermi level is inside r²SCAN's own conduction band, whose electrons may hold the barrier up", "in all of its cells the two crystals have mixed, so the interface isn't abrupt: the barrier there is that of the mixed layer found, and not of the contact's own crystal and face, and the interface energy includes the heat of that reaction, as far as this thin cell and short search let it go", "the search could add or remove atoms at the chemical potentials given, as if from a reservoir, and the interface energy includes what that gained; had the two crystals been their only source, with pure elements left over or the alloy's proportions shifted, the same cells would give 0.21 J/m², or less if those elements reacted in turn", "along (001) this ordered alloy is a stack of pure planes, and the search tried only three of each face's four endings, so which parent compound's layer meets the contact, and a surplus of up to a plane, may come from that limit or from only a slight preference"]}, "run_times": ["structure search with the learned potential PET-MAD, 2 runs (57 to 69 atoms): 333 to 489 s each on 16 vCPUs (AMD EPYC, Intel Xeon).", "r²SCAN relaxation of a contact's cell in our DFT code, 2 runs (57 to 69 atoms): 33 to 46 s each on 16 vCPUs (AMD EPYC).", "r²SCAN single point of a contact's cell in our DFT code, 2 runs (57 to 69 atoms): 30 to 42 s each on 16 vCPUs (AMD EPYC).", "r²SCAN single point of the bulk semiconductor in our DFT code (4 atoms): 7 s on 16 vCPUs (Intel Xeon).", "r²SCAN single points of the bulk references in our DFT code, 5 runs (1 to 10 atoms): 4 to 28 s each on 8 vCPUs (AMD EPYC, Intel Xeon).", "r²SCAN single points of the bulk references in our DFT code, 2 runs (1 to 2 atoms): 4 to 5 s each on 16 vCPUs (AMD EPYC)."]}